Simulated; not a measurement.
{"formula": "C15H17N5S2", "space_group": "P-1", "property": "relaxed structure and formation energy", "method": {"name": "r²SCAN+rVV10", "program": "dft", "known_error": "On molecular and organic crystals with hydrogen in our tests, none with a Hubbard U, it put 14 formation energies 0.1 eV per atom below their measured enthalpies, and made volumes 5% too small, on average. Its competing phases and elements may have used any of our builds. Put on one zero, their energies agreed within 0.13 meV per atom in nine of ten, but about one magnetic run in fifty ended in another state."}, "notes": ["The hull is built from a list of measured and predicted phases of these elements, in the same method. Most of those were relaxed by a learned potential and then loosely by DFT, which in a few left the potential's cell as it was.", "The formation energy leaves out zero-point energy, which matters with so much hydrogen, and in our tests those of compounds rich in N–H bonds lay 0.06 to 0.19 eV per atom below their measured enthalpies.", "The cohesive energy is relative to free atoms, and not to free molecules.", "An organic compound can lie far above the hull and still keep, since its bonds change only over high barriers.", "The groups are judged by their atoms' distances, and leave out bonds to metals.", "A label such as C1 counts that element's sites, in the structure's order.", "The formation energy is relative to graphite, H₂ molecules, N₂ molecules and orthorhombic S₈.", "Our list of phases has no other structure of this formula, so none was compared.", "In a crystal of molecules, the gap in r²SCAN+rVV10 was typically 35 to 45% narrower than by G₀W₀ in our tests."], "values": {"formation_energy_eV_per_atom": -0.025, "energy_above_hull_meV_per_atom": 202, "cohesive_energy_eV_per_atom": 4.78, "band_gap_eV": 2.19, "gap_is_direct": false, "least_direct_gap_eV": 2.22, "density_g_per_cm3": 1.48, "volume_Å3_per_atom": 9.54, "magnetic_order": "none", "covalent_groups_of_non_metals_per_formula_unit": {"C15H17N5S2": 1}, "dimensions_of_bonding": 0, "is_polar": false, "nearest_neighbours_Å": {"H–N": 1.04, "C–H": 1.08, "C–N": 1.31, "C–C": 1.38, "C–S": 1.67}, "neighbours": {"C1": "1 N at 1.31 Å, 1 C at 1.48 Å (N–C–C 125°) and 1 S at 1.72 Å", "C2 and C4": "3 H at 1.09 Å and 1 C at 1.48 Å", "C3, C9 and C14": "1 N at 1.36 to 1.42 Å and 2 C at 1.38 to 1.48 Å", "C5 and C7": "3 H at 1.09 to 1.10 Å and 1 N at 1.44 to 1.45 Å", "C6": "2 C at 1.38 and 1.45 Å (129° apart) and 1 S at 1.73 Å", "C8, C11, C13 and C15": "1 H at 1.08 Å and 2 C at 1.38 to 1.41 Å (C–C–C 120 to 121°)", "C10": "2 N at 1.35 and 1.39 Å (103° apart) and 1 S at 1.67 Å", "C12": "2 N at 1.31 and 1.39 Å and 1 C at 1.45 Å", "H1, H2, H3, H4, H5, H6, H7, H8, H9, H10, H11, H12, H14, H15, H16 and H17": "1 C at 1.08 to 1.10 Å", "H13": "1 N at 1.04 Å, facing 1 N at 1.81 Å (N–H···N 169°)", "N1": "2 C at 1.31 and 1.37 Å (113° apart)", "N2 and N5": "3 C at 1.36 to 1.45 Å", "N3": "1 H at 1.04 Å, 1 C at 1.35 Å and 1 N at 1.36 Å (C–N–N 114°)", "N4": "1 C at 1.31 Å and 1 N at 1.36 Å (C–N–N 105°)", "S1": "1 C at 1.67 Å", "S2": "2 C at 1.72 and 1.73 Å (90° apart)"}, "lowest_mixture_of_other_formulas": [{"formula": "(NH4)2S", "space_group": "Fm-3m", "share_of_atoms": 0.564, "formation_energy_eV_per_atom": -0.377, "structure_is_from": "OQMD"}, {"formula": "C", "share_of_atoms": 0.372}, {"formula": "C3H6N6", "space_group": "P2_1/c", "share_of_atoms": 0.064, "formation_energy_eV_per_atom": -0.23}], "energy_above_that_mixture_meV_per_atom": 202}, "structure": {"cell": {"a": 7.6, "b": 8.24, "c": 13.8, "alpha": 73.65, "beta": 81.55, "gamma": 63.84}, "sites": [["C", "2i", 0.0153, 0.2291, 0.475], ["C", "2i", 0.0233, 0.279, 0.7254], ["C", "2i", 0.0399, 0.6962, 0.3766], ["C", "2i", 0.1231, 0.1343, 0.3938], ["C", "2i", 0.1788, 0.227, 0.9418], ["C", "2i", 0.2109, 0.5623, 0.4225], ["C", "2i", 0.2605, 0.3236, 0.0785], ["C", "2i", 0.3139, 0.858, 0.063], ["C", "2i", 0.3143, 1.0022, 0.0992], ["C", "2i", 0.3793, 0.7063, 0.7224], ["C", "2i", 0.3703, 0.6796, 0.1238], ["C", "2i", 0.3769, 0.4231, 0.3822], ["C", "2i", 0.3756, 0.9564, 0.1989], ["C", "2i", 0.4242, 0.639, 0.2228], ["C", "2i", 0.4279, 0.7781, 0.2597], ["H", "2i", 0.0132, 0.1559, 0.7778], ["H", "2i", 0.0302, 0.1059, 0.3537], ["H", "2i", 0.0355, 0.2219, 0.9481], ["H", "2i", 0.0649, 0.5998, 0.2442], ["H", "2i", 0.1766, 0.2568, 0.721], ["H", "2i", 0.1509, 0.3557, 0.14], ["H", "2i", 0.1632, 0.3669, 0.9024], ["H", "2i", 0.2473, 0.0051, 0.4255], ["H", "2i", 0.1805, 0.2235, 0.3375], ["H", "2i", 0.2272, 0.4488, 0.0172], ["H", "2i", 0.2769, 0.1323, 0.8959], ["H", "2i", 0.2705, 0.8847, -0.0132], ["H", "2i", 0.2871, 0.9678, 0.6125], ["H", "2i", 0.3703, 0.571, 0.0943], ["H", "2i", 0.3825, 0.0611, 0.229], ["H", "2i", 0.4055, 0.2835, 0.1063], ["H", "2i", 0.4709, 0.7474, 0.3367], ["N", "2i", 0.0836, 0.1879, 0.5647], ["N", "2i", 0.2599, 0.1784, 0.0398], ["N", "2i", 0.3886, 0.8296, 0.6353], ["N", "2i", 0.466, 0.2475, 0.4299], ["N", "2i", 0.4658, 0.4594, 0.2886], ["S", "2i", 0.2162, 0.7448, 0.8183], ["S", "2i", 0.2115, 0.5847, 0.5431]], "relaxed_in": "r²SCAN+rVV10", "before_relaxation": {"source": "a measured one from the Crystallography Open Database", "space_group": "P-1", "cell": {"a": 7.822, "b": 8.355, "c": 13.925, "alpha": 75.65, "beta": 82.73, "gamma": 62.61}, "sites": [["C", "2i", 0.0158, 0.2309, 0.481], ["C", "2i", 0.0185, 0.2888, 0.7295], ["C", "2i", 0.0432, 0.69, 0.3717], ["C", "2i", 0.1231, 0.1306, 0.4009], ["C", "2i", 0.184, 0.2141, 0.9505], ["C", "2i", 0.2142, 0.5622, 0.4168], ["C", "2i", 0.2653, 0.3113, 0.0864], ["C", "2i", 0.3205, 0.8492, 0.0677], ["C", "2i", 0.3231, 0.9916, 0.1044], ["C", "2i", 0.3705, 0.707, 0.7239], ["C", "2i", 0.3751, 0.6745, 0.1266], ["C", "2i", 0.3828, 0.4229, 0.3769], ["C", "2i", 0.3834, 0.9485, 0.2031], ["C", "2i", 0.4293, 0.6364, 0.2244], ["C", "2i", 0.4355, 0.7731, 0.2622], ["H", "2i", 0.0126, 0.1805, 0.7733], ["H", "2i", 0.0487, 0.0985, 0.3709], ["H", "2i", 0.0577, 0.2164, 0.9605], ["H", "2i", 0.0645, 0.6135, 0.2389], ["H", "2i", 0.1513, 0.2735, 0.7253], ["H", "2i", 0.1635, 0.3478, 0.1373], ["H", "2i", 0.181, 0.3347, 0.9176], ["H", "2i", 0.1865, 0.013, 0.427], ["H", "2i", 0.2058, 0.178, 0.3651], ["H", "2i", 0.2477, 0.4111, 0.0324], ["H", "2i", 0.2659, 0.125, 0.9113], ["H", "2i", 0.2854, 0.8706, 0.0006], ["H", "2i", 0.2876, 0.9483, 0.6252], ["H", "2i", 0.3725, 0.5793, 0.0991], ["H", "2i", 0.39, 0.0431, 0.2314], ["H", "2i", 0.3903, 0.2805, 0.1122], ["H", "2i", 0.4761, 0.7475, 0.3301], ["N", "2i", 0.0842, 0.1927, 0.5695], ["N", "2i", 0.2725, 0.1649, 0.0456], ["N", "2i", 0.3802, 0.8284, 0.6413], ["N", "2i", 0.4702, 0.2494, 0.4223], ["N", "2i", 0.4738, 0.4583, 0.2876], ["S", "2i", 0.2079, 0.7463, 0.8166], ["S", "2i", 0.2118, 0.5876, 0.5367]]}}, "measured": ["Measured at 110 K: a = 7.822 Å, b = 8.355 Å, c = 13.925 Å, α = 75.65°, β = 82.73° and γ = 62.61° (Ramazani et al., Zeitschrift für Kristallographie - New Crystal Structures 217, 149, 2002; COD 8100555). The relaxed volume is 4.9% smaller. In the measured cell, the relaxed fractional coordinates put every atom but H within 0.14 Å of its measured place, and every H within 0.46 Å. A measured place of H is often rough, above all where it was found with X-rays, which hardly see H and put it too near the atom that it is bonded to."], "notes_on_the_results": {"notes": ["DFT reaches this structure both by itself and after a learned potential has taken the relaxation's first steps. No distortion of lower symmetry was looked for, except any that an order of spins or orbitals brings, so the crystal may be unstable against one.", "The strongest bonds, judged by their lengths, form separate C₁₅H₁₇N₅S₂ groups, and the shortest contact between those is H–N at 1.81 Å. Between atoms other than H it is N–N at 2.84 Å.", "No moments survive from a start with parallel spins.", "The band gap is indirect, from the zone-boundary point k = (0.5, 0.5, 0.5) to a point near k = (0.22, 0.01, 0.08). The least direct gap lies at the zone-boundary point k = (0.5, 0, 0.5). Here k is in the reciprocal axes of the conventional cell."]}, "run_times": {"relaxation_and_ground_state": ["The learned potential PET-MAD, first guess at the structure, which DFT may not use (78 atoms): 49 s on 4 vCPUs (Intel Xeon).", "r²SCAN+rVV10 single point, 2 runs (78 atoms, 18 k-points, spin-polarised): 16 to 94 s each on 16 vCPUs.", "r²SCAN+rVV10 relaxation, 4 runs (78 atoms): from 7 s (18 k-points, 2 steps) to 53 s (18 k-points, 15 steps) on 16 vCPUs, summing to 1.8 min.", "r²SCAN+rVV10 single point with band energies, 2 runs (78 atoms, 18 k-points): 25 s (bands at 68 k-points) and 36 s (bands at 66 k-points) on 16 vCPUs.", "Together these used 78 vCPU-minutes."]}}